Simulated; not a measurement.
{"formula": "ScCu2", "space_group": "I4/mmm", "property": "relaxed structure and ground state", "method": {"name": "LAK", "program": "VASP 6.6.1", "in_general": "The crystal is relaxed with density functional theory in VASP, a plane-wave PAW code, using LAK, a meta-GGA functional, with spin. DFT starts from a learned potential's guess (PET-MAD or PET-OMat) where that lies near the starting structure, and from the starting structure too where the guess goes far. A few collinear magnetic orders are tried wherever a moment survives, and the relaxation keeps the starting symmetry unless such an order lowers it. All this is at 0 K, for perfectly ordered crystals, without zero-point energy, spin–orbit coupling, a Hubbard U or long-range dispersion forces. VASP gives the energies, forces and stresses, and our own optimiser moves the atoms and the cell, with the stress corrected for the finite cutoff."}, "values": {"volume_Å3_per_atom": 15.61, "density_g_per_cm3": 6.1, "formation_energy_eV_per_atom": -0.218, "band_gap_eV": 0.0, "magnetic_order": "none"}, "structure": {"cell": {"a": 3.312, "c": 8.537}, "sites": [["Sc", "2a", 0, 0, 0], ["Cu", "4e", 0, 0, 0.3256]], "relaxed_in": "LAK", "starting_structure": "a calculated one from the Materials Project", "before_relaxation": {"space_group": "I4/mmm", "cell": {"a": 3.276, "c": 8.326}, "sites": [["Sc", "2a", 0, 0, 0], ["Cu", "4e", 0, 0, 0.3262]]}}, "notes_on_the_results": {"notes": ["Relaxed ScCu₂: space group I4/mmm, 3 atoms in the primitive cell, 15.61 Å³ per atom, 6.10 g/cm³", "Neighbours: Sc has 10 Cu at 2.78 Å and 4 Sc at 3.31 Å. Cu has 5 Cu (4 at 2.67 and 1 at 2.98 Å) and 5 Sc at 2.78 Å.", "Formation energy: −0.218 eV per atom, from hcp Sc (space group P6_3/mmc, ferromagnetic in LAK, unlike the real metal) and fcc Cu (space group Fm-3m).", "Magnetism: no moments. No lower state came from starting with parallel spins.", "Band gap (LAK): none, so it is a metal. The density of states at the Fermi level, averaged over about 0.1 eV, is 0.36 per eV per atom."]}, "run_times": {"this_calculation": ["VASP, LAK single point, 3 runs (3 atoms, light settings): from 33 s (512 k-points) to 78 s (512 k-points, spin-polarised) on 4 vCPUs (AMD EPYC), summing to 2.5 min.", "The learned potential PET-OMat, finite-difference Hessian to precondition DFT's relaxation, 2 runs (3 atoms): 8 to 13 s each on 4 vCPUs.", "VASP, LAK relaxation (3 atoms, 512 k-points, 5 steps): 2.9 min on 4 vCPUs (AMD EPYC).", "VASP, LAK relaxation (3 atoms, 2,304 k-points, 3 steps): 2.1 min on 16 vCPUs (AMD EPYC).", "VASP, LAK single point with band energies (3 atoms, 864 k-points, bands at 210 k-points): 1.9 min on 4 vCPUs (AMD EPYC).", "Together these used 65 vCPU-minutes."]}}